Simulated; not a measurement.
{"formula": "KBeP3O9", "space_group": "P2_12_12_1", "property": "Bader charges", "method": {"name": "r²SCAN, with Bader's analysis of the density", "program": "our DFT code", "known_error": "In our tests on over 100 crystals, our DFT code's and VASP's mean charges of an element differed by 0.01 e in the median, and by about 0.3 e at most, in perchlorates, where our DFT code's match a calculation with all the electrons."}, "notes": ["Sites are numbered by element in the order of the structure's list, and are given only where an element's atoms differ by 0.05 e or more.", "A Bader charge is not an oxidation state: in a salt it's usually smaller, and in an alloy it also counts how the atoms share the space.", "Our own script averages the atoms' charges, and gives any maximum of the density on a bond between two like atoms of a non-metal or metalloid to those atoms.", "The remaining notes are on the crystal's structure and ground state.", "The gap in r²SCAN is typically 20 to 30% too narrow, by our tests."], "values": {"mean_charges_e": {"K": 0.91, "Be": 1.78, "P": 3.88, "O": -1.59}, "charges_of_unlike_sites_e": {"P1": 3.86, "P2": 3.87, "P3": 3.92, "O1": -1.6, "O2": -1.61, "O3": -1.6, "O4": -1.61, "O5": -1.61, "O6": -1.6, "O7": -1.54, "O8": -1.55, "O9": -1.61}, "mean_basin_volumes_Å3": {"K": 20.7, "Be": 1.3, "P": 2.9, "O": 17.1}}, "structure": {"cell": {"a": 7.864, "b": 8.609, "c": 11.447}, "sites": [["K", "4a", 0.0021, 0.202, 0.0693], ["Be", "4a", 0.1803, 0.2921, 0.3726], ["P", "4a", 0.1809, 0.5043, 0.703], ["P", "4a", 0.1901, 0.9962, 0.7992], ["P", "4a", 0.1916, 0.7946, 0.1178], ["O", "4a", 0.0032, 0.9233, 0.8006], ["O", "4a", 0.0144, 0.8566, 0.1263], ["O", "4a", 0.1859, 0.0787, 0.6724], ["O", "4a", 0.1909, 0.1398, 0.2883], ["O", "4a", 0.2027, 0.6505, 0.2037], ["O", "4a", 0.2038, 0.57, 0.8231], ["O", "4a", 0.2143, 0.6005, 0.5992], ["O", "4a", 0.2171, 0.1112, 0.8928], ["O", "4a", 0.2398, 0.2454, 0.5016]], "relaxed_in": "r²SCAN", "starting_structure": "a measured one from the Crystallography Open Database"}, "ground_state": {"method": "r²SCAN", "program": "our DFT code", "energy_above_hull_meV_per_atom": 0, "magnetic_order": "none"}, "notes_on_the_results": {"notes": ["The basins leave out 5% of the cell, where the density is under 0.001 electrons per bohr³."]}, "run_times": {"this_property": ["Our DFT code, r²SCAN single point with Bader charges (56 atoms, 72 k-points): 65 s on 16 vCPUs (AMD EPYC)."]}}